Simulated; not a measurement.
{"formula": "EuPd2Si2", "space_group": "I4/mmm", "property": "orbital make-up of the electronic states", "method": {"name": "r²SCAN, with Löwdin's projections of the states", "program": "our DFT code", "known_error": "In our tests on 61 crystals, our DFT code and VASP agreed within 0.05 eV on a centre and 1 point on a share nine times in ten, but another choice of orbitals often changes a share by 10 to 60% of itself, and typically moves a centre by 0.1 eV, or by 0.3 for an early metal's d and 0.7 for a metal's p."}, "notes": ["Our DFT code projects the states on free atoms' orbitals, made orthogonal by Löwdin's method, and our own script averages over energy, so counts and shares are approximate.", "A shell's centre is the mean energy of the middle 80% of its filled states, over all its element's atoms, and its marks are the means around their 10% and 90% points. Its count includes its share of the bonds, so a formally empty shell has one too.", "Energies are from the Fermi level, and states are counted down to −12 eV, or −17 for Eu 5d and Si 3p. A shell may have gaps between its marks, so its centre is a mean and needn't be a level. Weight in a distant band can pull a mark far out, and the centre too.", "Densities of states are of both spins, and are converged to about 5%, except beside narrow peaks and in dips. Those at the Fermi level are averaged over about 0.1 eV, so beside a steep edge they take in its tail.", "The rest of the states lies in shells that aren't named, such as most elements' outer s, or in no orbital, as between the atoms. Most metals' empty p shells aren't projected on, so their neighbours' counts and shares take in part of that weight.", "The d shell of Eu is wide enough to take in part of the neighbours' states, so its weight in the filled states and at the Fermi level can be too high.", "These states are calculated without spin–orbit coupling, which would split Eu 4f.", "The remaining notes are on the crystal's structure and ground state.", "r²SCAN puts Eu's filled 4f levels too high, which narrows the gap of a compound of divalent Eu or closes it, and its volume can be 5% too small. It also binds trivalent Eu too weakly, by about 0.6 eV for each Eu atom beyond its usual error, in our test against measurement.", "r²SCAN can choose the wrong magnetic order in a metal."], "caution": "The crystal's structure or ground state is in some doubt; see the notes after the results.", "structure": {"cell": {"a": 4.231, "c": 9.941}, "sites": [["Eu", "2a", 0, 0, 0], ["Pd", "4d", 0, 0.5, 0.25], ["Si", "4e", 0, 0, 0.3781]], "relaxed_in": "r²SCAN", "starting_structure": "a calculated one from the Materials Project"}, "values": {"filled_shells": {"Eu 5d": {"electrons_per_atom": 1.8, "centre_eV": -3.26, "lower_mark_eV": -8.8, "upper_mark_eV": -0.3}, "Eu 4f": {"electrons_per_atom": 6.7, "centre_eV": -0.37, "lower_mark_eV": -0.5, "upper_mark_eV": -0.2}, "Pd 4d": {"electrons_per_atom": 9.2, "centre_eV": -3.8, "lower_mark_eV": -5.5, "upper_mark_eV": -2.0}, "Si 3p": {"electrons_per_atom": 2.8, "centre_eV": -3.37, "lower_mark_eV": -6.2, "upper_mark_eV": -0.5}}, "states_at_the_fermi_level_per_eV_per_atom": 0.76, "mean_states_per_eV_per_atom_in_ranges_from_the_fermi_level": {"−1.5 to 0 eV": 1.44, "−0.3 to 0 eV": 1.84, "0 to 0.3 eV": 0.59, "0 to 1.5 eV": 0.38}, "shares_at_the_fermi_level_percent": {"Eu 4f": 34, "Si 3p": 25, "Pd 4d": 19, "Eu 5d": 16, "the rest": 7}, "states_at_the_fermi_level_per_eV_per_atom_of_its_element": {"Eu 5d": 0.6, "Eu 4f": 1.29, "Pd 4d": 0.37, "Si 3p": 0.48}}, "ground_state": {"method": "r²SCAN", "program": "our DFT code", "energy_above_hull_meV_per_atom": 0, "magnetic_order": "antiferromagnetic"}, "notes_on_the_results": {"notes": ["Within 1.5 eV of the Fermi level the density of states, per eV and atom and averaged over about 0.1 eV, is highest (4.52) at −0.40 eV. It stays above half of that from −0.53 to −0.18 eV. Within 1.5 eV of the Fermi level it is lowest (0.26) at the upper end of that range.", "The remaining notes are on the crystal's structure and ground state.", "Learned potentials relaxed some other structures of this formula and put them higher, and DFT didn't calculate them, so one may still be lower."]}, "run_times": {"this_property": ["Our DFT code, r²SCAN single point with density of states (10 atoms, 294 k-points, 1,859-point k-mesh for the density of states, spin-polarised): 50 s on 16 vCPUs (AMD EPYC)."]}}